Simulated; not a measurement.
{"material": "amorphous Al₀.₅Ta₀.₅O₁.₄₅N₀.₃₆ on GaN", "family": "amorphous insulators on GaN and silicon carbide", "design": {"channel": "GaN", "host": "Al", "guest": "Ta", "share": 0.5, "nitrogen": 0.2}, "what": "one cell of amorphous Al₀.₅Ta₀.₅O₁.₄₅N₀.₃₆", "formula": "Al19Ta19N14O55", "method": "Quenched from the melt with the learned potential PET-MAD, which also gave the vibrations, and relaxed with its cell in r²SCAN (our DFT code). The gap with vibrations is from one snapshot, so its difference from the gap at rest is noisy. A gap is at Γ. It passes over one filled level for every 20 anions, and up to as many empty ones that are spread over fewer than ten atoms. The optical permittivity is from r²SCAN in VASP.", "check_against_measurements": {"summary": "Barriers for holes were compared with 18 photoemission values from three groups, mostly of simple oxides on GaN. A change of insulator within one group's values was 0.63 eV off, against 1.03 eV for predicting no change, but among the metal oxides alone it was hardly better than predicting no change. Barriers for electrons failed the same check (1.6 eV off, no better than no change), and oxynitrides, the interface's own dipole and the other properties are unchecked.", "properties": {"barrier for holes": {"bar": "missed, with an error in a change of 0.63 eV, where 0.5 was allowed and predicting no change gives 1.03", "least_change_taken_as_resolved": "0.65 eV"}}, "failed": {"barrier for electrons": "an error in a change of 1.63 eV, against a bar of 0.50 and 1.60 for predicting no change"}}, "caveats": ["The hybrid's gaps of these glasses can miss those of real films by about 2 eV either way. Silica's is 9.9 eV against a measured 8.9 (Afanas'ev and Stesmans, 2000), and MgO's barriers on GaN are 2.3 eV for holes and 0.1 for electrons, against a measured 1.2 and 2.8 (Supardan and colleagues, 2019)."], "caution": "Some of these results are doubtful; see the notes after them.", "quench_ps": 13.8, "partly_crystallised": false, "density_g_cm3": 5.721, "optical_permittivity_zz": 3.944, "gap_ev": {"r2scan": 3.353, "hse06": 4.243, "dielectric_dependent_pbe0": 5.031, "dielectric_dependent_pbe0_with_vibrations": 4.693}, "cations": {"Al": {"anions_around": 4.263, "median_bond_angstrom": 1.791}, "Ta": {"anions_around": 5.316, "median_bond_angstrom": 1.953}}, "largest_force_left_ev_angstrom": 0.05, "structure_from_learned_potential": {"lattice_angstrom": [[11.363, 0.0, 0.0], [0.0, 11.363, 0.0], [0.0, 0.0, 11.363]], "sites_fractional": [["Ta", 0.5362, 0.5873, 0.6412], ["Ta", 0.7864, 0.7894, 0.5587], ["Al", 0.0098, 0.9402, 0.3186], ["O", 0.2456, 0.218, 0.4032], ["O", 0.1461, 0.7059, 0.6411], ["Ta", 0.3637, 0.5551, 0.9441], ["O", 0.7887, 0.1814, 0.6825], ["Al", 0.4207, 0.9115, 0.4948], ["N", 0.032, 0.8182, 0.4278], ["O", 0.464, 0.1119, 0.9768], ["O", 0.007, 0.2698, 0.6675], ["Ta", 0.0877, 0.2625, 0.0274], ["O", 0.7849, 0.403, 0.5614], ["Ta", 0.687, 0.6144, 0.1378], ["N", 0.715, 0.0431, 0.0207], ["O", 0.6653, 0.5877, 0.7974], ["O", 0.9286, 0.5676, 0.4141], ["O", 0.8928, 0.0363, 0.2891], ["O", 0.2246, 0.4741, 0.3509], ["Al", 0.622, 0.8796, 0.035], ["O", 0.4302, 0.9409, 0.6496], ["Al", 0.1705, 0.0126, 0.1362], ["N", 0.3555, 0.4127, 0.8526], ["N", 0.0348, 0.3657, 0.4448], ["O", 0.0677, 0.764, 0.8464], ["Ta", 0.8035, 0.0031, 0.7157], ["Ta", 0.4398, 0.6913, 0.3652], ["Ta", 0.6079, 0.1491, 0.92], ["O", 0.908, 0.7061, 0.6228], ["Al", 0.9293, 0.4631, 0.5319], ["Al", 0.5816, 0.6838, 0.8855], ["O", 0.3001, 0.7175, 0.9541], ["O", 0.701, 0.8867, 0.1785], ["N", 0.4388, 0.6089, 0.5109], ["O", 0.6848, 0.7283, 0.0076], ["O", 0.6025, 0.2042, 0.538], ["Al", 0.1084, 0.3807, 0.7176], ["O", 0.5136, 0.5881, 0.0012], ["O", 0.9201, 0.8828, 0.9994], ["Ta", 0.7706, 0.3502, 0.1033], ["Al", 0.0186, 0.6526, 0.7216], ["O", 0.8915, 0.2521, 0.0029], ["O", 0.3418, 0.1625, 0.7287], ["O", 0.3068, 0.8058, 0.4505], ["Al", 0.9172, 0.7768, 0.8889], ["Al", 0.1955, 0.8307, 0.9076], ["O", 0.2144, 0.8856, 0.0618], ["Al", 0.6488, 0.8501, 0.3216], ["O", 0.4553, 0.6444, 0.7779], ["N", 0.2504, 0.3714, 0.6305], ["Al", 0.3595, 0.1853, 0.0628], ["O", 0.6682, 0.8948, 0.6326], ["O", 0.5665, 0.255, 0.7778], ["O", 0.6683, 0.6695, 0.5809], ["O", 0.5634, 0.8395, 0.8697], ["Ta", 0.1991, 0.3582, 0.4661], ["Ta", 0.902, 0.0428, 0.9934], ["O", 0.1999, 0.9736, 0.5903], ["O", 0.5301, 0.4161, 0.6413], ["O", 0.3208, 0.7134, 0.2261], ["N", 0.0834, 0.6007, 0.2322], ["O", 0.7734, 0.503, 0.0109], ["O", 0.3049, 0.0947, 0.1765], ["Ta", 0.3932, 0.3194, 0.7252], ["O", 0.4274, 0.3138, 0.1097], ["Ta", 0.6795, 0.3019, 0.6415], ["Al", 0.5566, 0.9169, 0.7383], ["N", 0.6424, 0.0297, 0.3475], ["O", 0.2814, 0.5169, 0.0768], ["O", 0.5891, 0.6857, 0.2558], ["O", 0.4042, 0.0483, 0.4204], ["O", 0.7818, 0.7958, 0.394], ["Ta", 0.9208, 0.2601, 0.806], ["O", 0.4188, 0.5235, 0.2752], ["Al", 0.2798, 0.09, 0.3321], ["Al", 0.7907, 0.5236, 0.8561], ["O", 0.2366, 0.2152, 0.981], ["Al", 0.5423, 0.1351, 0.4123], ["N", 0.0474, 0.0929, 0.071], ["Al", 0.25, 0.5681, 0.2211], ["O", 0.8244, 0.8595, 0.7956], ["N", 0.6472, 0.4491, 0.1882], ["N", 0.526, 0.8241, 0.4172], ["O", 0.4793, 0.8628, 0.091], ["Ta", 0.16, 0.8236, 0.5321], ["O", 0.884, 0.404, 0.2129], ["O", 0.7978, 0.3788, 0.7945], ["Ta", 0.7437, 0.0542, 0.2233], ["O", 0.6401, 0.0413, 0.7865], ["O", 0.2538, 0.9425, 0.8299], ["O", 0.8717, 0.9498, 0.5789], ["N", 0.9198, 0.0803, 0.8306], ["Ta", 0.499, 0.3871, 0.2338], ["O", 0.9915, 0.8344, 0.2086], ["N", 0.0568, 0.3455, 0.8715], ["Al", 0.2965, 0.0155, 0.7088], ["O", 0.6589, 0.2879, 0.9874], ["O", 0.4992, 0.2661, 0.3423], ["Al", 0.344, 0.7995, 0.0931], ["O", 0.9061, 0.6261, 0.8441], ["O", 0.1518, 0.0031, 0.2966], ["N", 0.1104, 0.3437, 0.1699], ["Ta", 0.9652, 0.6987, 0.3003], ["O", 0.0202, 0.5026, 0.6639], ["O", 0.8267, 0.6505, 0.2048], ["Ta", 0.0307, 0.4389, 0.2806], ["O", 0.7298, 0.2194, 0.2013]]}, "structure_after_r2scan": {"lattice_angstrom": [[11.307, -0.164, -0.155], [-0.164, 11.359, -0.121], [-0.155, -0.121, 11.367]], "sites_fractional": [["Ta", 0.5317, 0.5861, 0.6448], ["Ta", 0.7871, 0.7878, 0.5639], ["Al", 0.0113, 0.9418, 0.3287], ["O", 0.2579, 0.2295, 0.3985], ["O", 0.1508, 0.7016, 0.6423], ["Ta", 0.3631, 0.5547, 0.9425], ["O", 0.7867, 0.1823, 0.6778], ["Al", 0.4242, 0.9131, 0.4909], ["N", 0.0359, 0.8163, 0.4295], ["O", 0.4585, 0.1073, 0.9725], ["O", 0.0042, 0.2678, 0.6707], ["Ta", 0.0849, 0.2646, 0.0299], ["O", 0.7875, 0.4018, 0.5584], ["Ta", 0.6825, 0.6135, 0.1342], ["N", 0.7105, 0.0411, 0.0222], ["O", 0.66, 0.5852, 0.8019], ["O", 0.9396, 0.5634, 0.4108], ["O", 0.8964, 0.0388, 0.3086], ["O", 0.223, 0.4889, 0.3581], ["Al", 0.6249, 0.8814, 0.0374], ["O", 0.4295, 0.9402, 0.6474], ["Al", 0.1627, 0.0118, 0.1383], ["N", 0.3595, 0.4073, 0.8568], ["N", 0.0404, 0.3623, 0.4455], ["O", 0.0672, 0.768, 0.8414], ["Ta", 0.7987, 0.008, 0.7061], ["Ta", 0.4381, 0.6902, 0.3656], ["Ta", 0.6032, 0.1461, 0.918], ["O", 0.9115, 0.7027, 0.6178], ["Al", 0.9344, 0.46, 0.5289], ["Al", 0.5799, 0.6847, 0.8871], ["O", 0.2983, 0.7174, 0.9555], ["O", 0.7079, 0.8878, 0.1826], ["N", 0.4364, 0.6081, 0.5108], ["O", 0.6854, 0.7308, 0.0085], ["O", 0.5972, 0.2066, 0.5386], ["Al", 0.1101, 0.3791, 0.7193], ["O", 0.5151, 0.5884, 0.0045], ["O", 0.9137, 0.8817, 0.9935], ["Ta", 0.7705, 0.3499, 0.1052], ["Al", 0.0202, 0.6512, 0.7195], ["O", 0.8924, 0.2592, 0.0016], ["O", 0.3385, 0.1614, 0.7301], ["O", 0.3093, 0.8028, 0.4497], ["Al", 0.9156, 0.7798, 0.8775], ["Al", 0.1984, 0.8304, 0.9071], ["O", 0.2126, 0.8869, 0.0619], ["Al", 0.6519, 0.8406, 0.3195], ["O", 0.4494, 0.6421, 0.7809], ["N", 0.2515, 0.3739, 0.634], ["Al", 0.3559, 0.1802, 0.0586], ["O", 0.6638, 0.8956, 0.6289], ["O", 0.5667, 0.2537, 0.7763], ["O", 0.6661, 0.6679, 0.5892], ["O", 0.5653, 0.8391, 0.8685], ["Ta", 0.2057, 0.3651, 0.4671], ["Ta", 0.8936, 0.0405, 0.9933], ["O", 0.1969, 0.9716, 0.5929], ["O", 0.5305, 0.4153, 0.6407], ["O", 0.3212, 0.7137, 0.224], ["N", 0.084, 0.604, 0.2277], ["O", 0.773, 0.5028, 0.0123], ["O", 0.3027, 0.0959, 0.1759], ["Ta", 0.3953, 0.3173, 0.7268], ["O", 0.4252, 0.3125, 0.1035], ["Ta", 0.6803, 0.3061, 0.6419], ["Al", 0.5562, 0.9136, 0.737], ["N", 0.6443, 0.0315, 0.3517], ["O", 0.2816, 0.5169, 0.0733], ["O", 0.5897, 0.6861, 0.2555], ["O", 0.4045, 0.0487, 0.4187], ["O", 0.781, 0.7886, 0.3995], ["Ta", 0.9186, 0.262, 0.8075], ["O", 0.4168, 0.5216, 0.2729], ["Al", 0.2818, 0.0961, 0.3311], ["Al", 0.7877, 0.5239, 0.8587], ["O", 0.228, 0.208, 0.9822], ["Al", 0.5434, 0.1363, 0.4092], ["N", 0.0375, 0.0955, 0.078], ["Al", 0.2487, 0.5665, 0.2175], ["O", 0.8272, 0.8584, 0.7779], ["N", 0.6457, 0.4472, 0.1853], ["N", 0.5281, 0.8259, 0.4142], ["O", 0.4819, 0.8627, 0.092], ["Ta", 0.1657, 0.8186, 0.5347], ["O", 0.8867, 0.4069, 0.2159], ["O", 0.7945, 0.3796, 0.7934], ["Ta", 0.7492, 0.0544, 0.2344], ["O", 0.6399, 0.0409, 0.7847], ["O", 0.2637, 0.9382, 0.8308], ["O", 0.8681, 0.9536, 0.5717], ["N", 0.9101, 0.0843, 0.8332], ["Ta", 0.4964, 0.3855, 0.2316], ["O", 0.9882, 0.838, 0.2128], ["N", 0.0603, 0.3481, 0.874], ["Al", 0.2985, 0.0125, 0.71], ["O", 0.6561, 0.2849, 0.9879], ["O", 0.5041, 0.2635, 0.3354], ["Al", 0.3429, 0.8019, 0.095], ["O", 0.9035, 0.6268, 0.8394], ["O", 0.1518, 0.007, 0.2991], ["N", 0.1171, 0.3519, 0.1709], ["Ta", 0.968, 0.6986, 0.2979], ["O", 0.0226, 0.5001, 0.6645], ["O", 0.8235, 0.6494, 0.2065], ["Ta", 0.0361, 0.4422, 0.284], ["O", 0.7364, 0.218, 0.2013]]}, "notes_on_the_results": {"known_limit": "Against 12 measured cases on GaN and SiC, ten of this method's conduction edges were within about 0.8 eV, as often high as low. MgO's was about 3 eV too low, and that of an oxide of Al and Ti 1.5 eV too high. So a change in the barrier for electrons between insulators was no better than predicting none. "}, "run_times": ["r²SCAN and HSE06 on the channel's crystal in our DFT code (4 atoms): 11 s on 16 vCPUs (Intel Xeon).", "melt, quench and vibrations of the glass with PET-MAD, 6 runs (107 atoms): 2,196 to 2,547 s each on 4 vCPUs (AMD EPYC).", "r²SCAN relaxation of the glass in our DFT code, 6 runs (107 atoms): 166 to 390 s each on 16 vCPUs (AMD EPYC, Intel Xeon).", "levels of the glass in our DFT code, once with HSE06 and twice with dielectric-dependent PBE0, 6 runs (107 atoms): 155 to 775 s each on 16 vCPUs (AMD EPYC, Intel Xeon).", "melt and quench of the insulator on the channel with PET-MAD, 10 runs (289 atoms): 1,052 to 3,709 s each on 16 vCPUs (AMD EPYC, Intel Xeon).", "r²SCAN relaxation of the stack in our DFT code, 10 runs (379 atoms): 379 to 1,660 s each on 16 vCPUs (AMD EPYC, Intel Xeon)."]}